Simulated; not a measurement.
{"formula": "Ba8Ag2Zn", "space_group": "C2/m", "property": "orbital make-up of the electronic states", "method": {"name": "r²SCAN, with Löwdin's projections of the states", "program": "our DFT code", "known_error": "In our tests on 61 crystals, our DFT code and VASP agreed within 0.05 eV on a centre and 1 point on a share nine times in ten, but another choice of orbitals often changes a share by 10 to 60% of itself, and typically moves a centre by 0.1 eV, or by 0.3 for an early metal's d and 0.7 for a metal's p."}, "notes": ["Our DFT code projects the states on free atoms' orbitals, made orthogonal by Löwdin's method, and our own script averages over energy, so counts and shares are approximate.", "The remaining notes are on the crystal's structure and ground state.", "r²SCAN can give a metal moments that are too large, or that the real one lacks, and can choose the wrong order."], "structure": {"cell": {"a": 21.678, "b": 5.868, "c": 8.102, "beta": 102.96}, "sites": [["Ba", "4i", 0.0872, 0, 0.4258], ["Ba", "4i", 0.1643, 0, 0.974], ["Ba", "4i", 0.288, 0, 0.6649], ["Ba", "4i", 0.4596, 0, 0.1916], ["Ag", "4i", 0.3065, 0, 0.2607], ["Zn", "2a", 0, 0, 0]], "relaxed_in": "r²SCAN", "starting_structure": "a calculated one from the Alexandria database"}, "values": {"filled_shells": null, "shares_at_the_fermi_level_percent": null}, "ground_state": {"method": "r²SCAN", "program": "our DFT code", "energy_above_hull_meV_per_atom": 47, "magnetic_order": "ferromagnetic"}, "notes_on_the_results": {"notes": ["A run for this analysis departs from the ground state's: a moment differs by 0.67 μB. So one of the two isn't converged, or they are in different states. For that reason its figures, which follow, don't count as the crystal's values. Filled states per atom, of the shells that this analysis covers, with their centre, and in brackets their mean energies around the 10% and the 90% mark: Ba 5p, 6.0 electrons at −14.57 eV (−14.87 to −14.29); Ag 4d, 9.9 electrons at −4.70 eV (−4.75 to −4.65); Zn 3d, 10.0 electrons at −7.15 eV (−7.17 to −7.13). Energies are from the Fermi level, and states are counted down to −12 eV, or −17 for Ba 5p and Zn 3d. A shell may have gaps between its marks, and a little weight in a distant band can pull either one far out.", "A run for this analysis departs from the ground state's: a moment differs by 0.67 μB. So one of the two isn't converged, or they are in different states. For that reason its figures, which follow, don't count as the crystal's values. States at the Fermi level, per eV and per atom of each element: Ba 5d 0.936, Ag 4d 0.023 and Zn 3d 0.006. So the states there are 81% Ba 5d and 18% in other orbitals. The d shell of Ba is wide enough to take in part of its neighbours' states, so its share can be too high. All the states, of both spins, per eV and atom: 0.837 at the Fermi level. Below it they average 1.091 over 0.3 eV and 0.843 over 1.5 eV, and above it 1.426 and 1.329. Averaged over about 0.1 eV, the curve that gives those means has 1.388 at its own Fermi level, so the figures at the Fermi level depend much on how the states are smeared and sampled. Within 1.5 eV of the Fermi level, and averaged over about 0.1 eV, that density is highest (1.69) at +1.45 eV. It is lowest (0.19) at the lower end of that range."]}, "run_times": {"this_property": ["Our DFT code, r²SCAN single point with density of states, 8 runs (44 atoms, 210-point k-mesh for the density of states, spin-polarised): from 39 min (48 k-points) to 3.1 h (100 k-points) on 32 vCPUs (AMD EPYC), summing to 15 h.", "Of these, the runs added for the analysis of the shells (methods run: r²SCAN) used 246 vCPU-hours.", "Of these, the runs added for the analysis of the Fermi level (methods run: r²SCAN) used 247 vCPU-hours.", "A calculation may also rest on runs that weren't added for it."]}}